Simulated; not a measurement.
{"series": "Wet etching of Si(OH)₃–OH, with no further water molecules", "what_changes": "the etchant", "about": "These values are gathered from the members' own records, and the series may have further members that aren't given here. A pair of members is compared in the methods that have both. The methods disagree on it if two put it in opposite orders, each by more than any stated margin, and it's otherwise too close to tell if one is within that margin. Signs are counted likewise. A percentage is null where the mean size is within the margin. Agreement between methods doesn't show that they're right.", "quantities": [{"quantity": "the free-energy barrier at 25 °C, in kJ/mol, as the largest rise from the separate reactants, their complex or an intermediate", "methods_and_checks": ["Each cluster is a free molecule, whose name gives the bond that breaks after a dash, or as atoms 1 and 2 of its SMILES, and one step's rate isn't a film's etch rate. The functionals' values are def2-TZVPD single points by PySCF 2.15.1, in SMD water unless another continuum is named, on B3LYP-D4's structures, which a learned potential proposed, and with B3LYP-D4's vibrations. Any CCSD(T) is Psi4 1.11's DLPNO, with MP2's correction to the basis limit and ωB97M-V's solvation. The separate reactants are the cluster alone, and the etchant with its waters, each at 1 mol/L but for water, which is pure. Every method's barrier is along the path whose top is the lowest found by ωB97M-V, though it may start from a minimum beside that path, and every method's highest free energy is on that same path, which needn't be the lowest by the other methods. These calculations missed their check against measurements. ωB97M-V's barriers are 13 kJ/mol (17%) off on average for molecules in water, and order 49 of 53 clearly different pairs rightly, but its differences are about as far off as the measured ones are large. Against films' etch rates it's 27 kJ/mol (30%) off for Si, Ge and their compounds, and 44 (54%) too low for metals' oxides. It orders only 24 of 35 clear pairs of films rightly, and wrongly makes nitride faster than silica in dilute HF, and Ge slower than Si in H₂O₂.", {"for": ["OH⁻", "H₃O⁺ (hydrolysis)", "F⁻", "HF₂⁻"], "about": "The continuum alone hydrates a small ion too weakly, so with few waters the separate reactants lie too high, by tens of kJ/mol where there are none, and the levels above them are too low. The barrier can still be much higher, with so little water to carry a proton or hydrate the group that leaves."}, {"for": ["OH⁻", "H₃O⁺ (hydrolysis)"], "about": "Water's own path also runs in such a bath, so a barrier above water's doesn't mean that this etchant slows the step."}], "members": [{"member": "water", "note": "Associative.", "ωB97M-V": 139.6, "PBE0-D3(BJ)": 135.9, "r²SCAN-D4": 130.5, "LC-ωPBE-D3(BJ)": 138.9, "CCSD(T)": 148.4, "ωB97M-V in C-PCM": 138.2}, {"member": "OH⁻", "note": "Associative.", "ωB97M-V": 54.9, "PBE0-D3(BJ)": 60.6, "r²SCAN-D4": 57.7, "LC-ωPBE-D3(BJ)": 59.4, "CCSD(T)": 58.5, "ωB97M-V in C-PCM": 51.3}, {"member": "H₃O⁺ (hydrolysis)", "note": "Associative.", "ωB97M-V": 46.2, "PBE0-D3(BJ)": 52.3, "r²SCAN-D4": 51.8, "LC-ωPBE-D3(BJ)": 49.8, "CCSD(T)": 48.2, "ωB97M-V in C-PCM": 39.1}, {"member": "HF", "note": "Associative.", "ωB97M-V": 94.2, "PBE0-D3(BJ)": 96.3, "r²SCAN-D4": 88.3, "LC-ωPBE-D3(BJ)": 96.1, "CCSD(T)": 105.5, "ωB97M-V in C-PCM": 99.3}, {"member": "F⁻", "note": "Associative.", "ωB97M-V": 62.1, "PBE0-D3(BJ)": 59.1, "r²SCAN-D4": 58.2, "LC-ωPBE-D3(BJ)": 65.3, "CCSD(T)": 62.3, "ωB97M-V in C-PCM": 60.2}, {"member": "HF₂⁻", "note": "Associative.", "ωB97M-V": 35.0, "PBE0-D3(BJ)": 44.7, "r²SCAN-D4": 42.3, "LC-ωPBE-D3(BJ)": 40.1, "CCSD(T)": 35.5, "ωB97M-V in C-PCM": 38.9}, {"member": "H₃PO₄", "note": "Associative.", "ωB97M-V": 60.1, "PBE0-D3(BJ)": 55.8, "r²SCAN-D4": 52.4, "LC-ωPBE-D3(BJ)": 56.3, "CCSD(T)": 65.1, "ωB97M-V in C-PCM": 59.6}], "agreement": {"margin": 4.0, "all methods": {"on_each_member's_sign": {"agree": 7, "disagree": 0}, "on_each_pair's_order": {"agree": 16, "disagree": 1, "too_close_to_tell": 4}}, "PBE0-D3(BJ) against ωB97M-V": {"on_each_member's_sign": {"agree": 7, "disagree": 0}, "on_each_pair's_order": {"agree": 17, "disagree": 1, "too_close_to_tell": 3}, "mean_difference": 1.8, "mean_absolute_difference_as_percent_of_the_mean_size": 7.0, "mean_absolute_difference_in_changes_between_members_as_percent_of_their_mean_size": 16.9}, "r²SCAN-D4 against ωB97M-V": {"on_each_member's_sign": {"agree": 7, "disagree": 0}, "on_each_pair's_order": {"agree": 17, "disagree": 1, "too_close_to_tell": 3}, "mean_difference": -1.56, "mean_absolute_difference_as_percent_of_the_mean_size": 8.6, "mean_absolute_difference_in_changes_between_members_as_percent_of_their_mean_size": 20.3}, "LC-ωPBE-D3(BJ) against ωB97M-V": {"on_each_member's_sign": {"agree": 7, "disagree": 0}, "on_each_pair's_order": {"agree": 19, "disagree": 0, "too_close_to_tell": 2}, "mean_difference": 1.97, "mean_absolute_difference_as_percent_of_the_mean_size": 4.6, "mean_absolute_difference_in_changes_between_members_as_percent_of_their_mean_size": 9.3}, "CCSD(T) against ωB97M-V": {"on_each_member's_sign": {"agree": 7, "disagree": 0}, "on_each_pair's_order": {"agree": 19, "disagree": 0, "too_close_to_tell": 2}, "mean_difference": 4.49, "mean_absolute_difference_as_percent_of_the_mean_size": 6.4, "mean_absolute_difference_in_changes_between_members_as_percent_of_their_mean_size": 12.7}, "ωB97M-V in C-PCM against ωB97M-V": {"on_each_member's_sign": {"agree": 7, "disagree": 0}, "on_each_pair's_order": {"agree": 19, "disagree": 0, "too_close_to_tell": 2}, "mean_difference": -0.786, "mean_absolute_difference_as_percent_of_the_mean_size": 4.8, "mean_absolute_difference_in_changes_between_members_as_percent_of_their_mean_size": 12.7}}}, {"quantity": "the path's highest free energy above the separate reactants at 25 °C, in kJ/mol", "methods_and_checks": ["Each cluster is a free molecule, whose name gives the bond that breaks after a dash, or as atoms 1 and 2 of its SMILES, and one step's rate isn't a film's etch rate. The functionals' values are def2-TZVPD single points by PySCF 2.15.1, in SMD water unless another continuum is named, on B3LYP-D4's structures, which a learned potential proposed, and with B3LYP-D4's vibrations. Any CCSD(T) is Psi4 1.11's DLPNO, with MP2's correction to the basis limit and ωB97M-V's solvation. The separate reactants are the cluster alone, and the etchant with its waters, each at 1 mol/L but for water, which is pure. Every method's barrier is along the path whose top is the lowest found by ωB97M-V, though it may start from a minimum beside that path, and every method's highest free energy is on that same path, which needn't be the lowest by the other methods. These calculations missed their check against measurements. ωB97M-V's barriers are 13 kJ/mol (17%) off on average for molecules in water, and order 49 of 53 clearly different pairs rightly, but its differences are about as far off as the measured ones are large. Against films' etch rates it's 27 kJ/mol (30%) off for Si, Ge and their compounds, and 44 (54%) too low for metals' oxides. It orders only 24 of 35 clear pairs of films rightly, and wrongly makes nitride faster than silica in dilute HF, and Ge slower than Si in H₂O₂.", {"for": ["OH⁻", "H₃O⁺ (hydrolysis)", "F⁻", "HF₂⁻"], "about": "The continuum alone hydrates a small ion too weakly, so with few waters the separate reactants lie too high, by tens of kJ/mol where there are none, and the levels above them are too low. The barrier can still be much higher, with so little water to carry a proton or hydrate the group that leaves."}, {"for": ["OH⁻", "H₃O⁺ (hydrolysis)"], "about": "Water's own path also runs in such a bath, so a barrier above water's doesn't mean that this etchant slows the step."}], "members": [{"member": "water", "ωB97M-V": 139.6, "PBE0-D3(BJ)": 135.9, "r²SCAN-D4": 130.5, "LC-ωPBE-D3(BJ)": 138.9, "CCSD(T)": 148.4, "ωB97M-V in C-PCM": 138.2}, {"member": "OH⁻", "ωB97M-V": 2.8, "PBE0-D3(BJ)": 4.9, "r²SCAN-D4": -0.6, "LC-ωPBE-D3(BJ)": 8.9, "CCSD(T)": 5.3, "ωB97M-V in C-PCM": -19.3}, {"member": "H₃O⁺ (hydrolysis)", "ωB97M-V": 45.1, "PBE0-D3(BJ)": 44.6, "r²SCAN-D4": 45.2, "LC-ωPBE-D3(BJ)": 46.3, "CCSD(T)": 48.2, "ωB97M-V in C-PCM": 26.3}, {"member": "HF", "ωB97M-V": 94.2, "PBE0-D3(BJ)": 96.3, "r²SCAN-D4": 88.3, "LC-ωPBE-D3(BJ)": 96.1, "CCSD(T)": 105.5, "ωB97M-V in C-PCM": 99.3}, {"member": "F⁻", "ωB97M-V": 14.5, "PBE0-D3(BJ)": 15.1, "r²SCAN-D4": 5.1, "LC-ωPBE-D3(BJ)": 25.9, "CCSD(T)": 9.9, "ωB97M-V in C-PCM": 20.7}, {"member": "HF₂⁻", "ωB97M-V": 27.7, "PBE0-D3(BJ)": 35.4, "r²SCAN-D4": 27.4, "LC-ωPBE-D3(BJ)": 37.7, "CCSD(T)": 28.2, "ωB97M-V in C-PCM": 32.1}, {"member": "H₃PO₄", "ωB97M-V": 60.1, "PBE0-D3(BJ)": 55.8, "r²SCAN-D4": 52.4, "LC-ωPBE-D3(BJ)": 56.3, "CCSD(T)": 65.1, "ωB97M-V in C-PCM": 59.6}], "agreement": {"margin": 4.0, "all methods": {"on_each_member's_sign": {"agree": 6, "disagree": 1}, "on_each_pair's_order": {"agree": 20, "disagree": 1}}, "PBE0-D3(BJ) against ωB97M-V": {"on_each_member's_sign": {"agree": 6, "disagree": 0, "too_close_to_tell": 1}, "on_each_pair's_order": {"agree": 21, "disagree": 0}, "mean_difference": 0.571, "mean_absolute_difference_as_percent_of_the_mean_size": 5.5, "mean_absolute_difference_in_changes_between_members_as_percent_of_their_mean_size": 8.3}, "r²SCAN-D4 against ωB97M-V": {"on_each_member's_sign": {"agree": 6, "disagree": 0, "too_close_to_tell": 1}, "on_each_pair's_order": {"agree": 21, "disagree": 0}, "mean_difference": -5.1, "mean_absolute_difference_as_percent_of_the_mean_size": 9.3, "mean_absolute_difference_in_changes_between_members_as_percent_of_their_mean_size": 8.4}, "LC-ωPBE-D3(BJ) against ωB97M-V": {"on_each_member's_sign": {"agree": 6, "disagree": 0, "too_close_to_tell": 1}, "on_each_pair's_order": {"agree": 21, "disagree": 0}, "mean_difference": 3.73, "mean_absolute_difference_as_percent_of_the_mean_size": 9.1, "mean_absolute_difference_in_changes_between_members_as_percent_of_their_mean_size": 11.9}, "CCSD(T) against ωB97M-V": {"on_each_member's_sign": {"agree": 6, "disagree": 0, "too_close_to_tell": 1}, "on_each_pair's_order": {"agree": 21, "disagree": 0}, "mean_difference": 3.8, "mean_absolute_difference_as_percent_of_the_mean_size": 9.3, "mean_absolute_difference_in_changes_between_members_as_percent_of_their_mean_size": 11.1}, "ωB97M-V in C-PCM against ωB97M-V": {"on_each_member's_sign": {"agree": 6, "disagree": 0, "too_close_to_tell": 1}, "on_each_pair's_order": {"agree": 20, "disagree": 1}, "mean_difference": -3.87, "mean_absolute_difference_as_percent_of_the_mean_size": 15.2, "mean_absolute_difference_in_changes_between_members_as_percent_of_their_mean_size": 23.0}}}, {"quantity": "the free energy of the whole reaction with the neutral reagent, between separate molecules with no explicit water at 25 °C, in kJ/mol", "methods_and_checks": ["Each cluster is a free molecule, whose name gives the bond that breaks after a dash, or as atoms 1 and 2 of its SMILES, and one step's rate isn't a film's etch rate. The functionals' values are def2-TZVPD single points by PySCF 2.15.1, in SMD water unless another continuum is named, on B3LYP-D4's structures, which a learned potential proposed, and with B3LYP-D4's vibrations. Any CCSD(T) is Psi4 1.11's DLPNO, with MP2's correction to the basis limit and ωB97M-V's solvation. The separate reactants are the cluster alone, and the etchant with its waters, each at 1 mol/L but for water, which is pure.", "Against eight measured equilibria, ωB97M-V's net reactions are 28 kJ/mol (109%) too favourable for the four in which HF replaces a borate's OH, and 6 (47%) off on average for the rest.", {"for": ["HF"], "about": "Against the NBS tables (Wagman et al., J. Phys. Chem. Ref. Data 11, Suppl. 2, 1982), ωB97M-V in SMD hydrates a lone HF 14 kJ/mol (43%) too weakly, and a water 4 kJ/mol (16%) too strongly, which by itself makes the side with HF too high."}], "members": [{"member": "HF", "ωB97M-V": -34.2, "PBE0-D3(BJ)": -32.8, "r²SCAN-D4": -36.2, "LC-ωPBE-D3(BJ)": -33.0, "CCSD(T)": -35.1, "ωB97M-V in C-PCM": -31.8}, {"member": "H₃PO₄", "ωB97M-V": 7.4, "PBE0-D3(BJ)": 7.0, "r²SCAN-D4": 8.4, "LC-ωPBE-D3(BJ)": 5.6, "CCSD(T)": 5.8, "ωB97M-V in C-PCM": 5.6}], "agreement": {"margin": 4.0, "all methods": {"on_each_member's_sign": {"agree": 2, "disagree": 0}, "on_each_pair's_order": {"agree": 1, "disagree": 0}}, "PBE0-D3(BJ) against ωB97M-V": {"on_each_member's_sign": {"agree": 2, "disagree": 0}, "on_each_pair's_order": {"agree": 1, "disagree": 0}, "mean_difference": 0.5, "mean_absolute_difference_as_percent_of_the_mean_size": 4.3, "mean_absolute_difference_in_changes_between_members_as_percent_of_their_mean_size": 4.3}, "r²SCAN-D4 against ωB97M-V": {"on_each_member's_sign": {"agree": 2, "disagree": 0}, "on_each_pair's_order": {"agree": 1, "disagree": 0}, "mean_difference": -0.5, "mean_absolute_difference_as_percent_of_the_mean_size": 7.2, "mean_absolute_difference_in_changes_between_members_as_percent_of_their_mean_size": 7.2}, "LC-ωPBE-D3(BJ) against ωB97M-V": {"on_each_member's_sign": {"agree": 2, "disagree": 0}, "on_each_pair's_order": {"agree": 1, "disagree": 0}, "mean_difference": -0.3, "mean_absolute_difference_as_percent_of_the_mean_size": 7.2, "mean_absolute_difference_in_changes_between_members_as_percent_of_their_mean_size": 7.2}, "CCSD(T) against ωB97M-V": {"on_each_member's_sign": {"agree": 2, "disagree": 0}, "on_each_pair's_order": {"agree": 1, "disagree": 0}, "mean_difference": -1.25, "mean_absolute_difference_as_percent_of_the_mean_size": 6.0, "mean_absolute_difference_in_changes_between_members_as_percent_of_their_mean_size": 1.7}, "ωB97M-V in C-PCM against ωB97M-V": {"on_each_member's_sign": {"agree": 2, "disagree": 0}, "on_each_pair's_order": {"agree": 1, "disagree": 0}, "mean_difference": 0.3, "mean_absolute_difference_as_percent_of_the_mean_size": 10.1, "mean_absolute_difference_in_changes_between_members_as_percent_of_their_mean_size": 10.1}}}]}